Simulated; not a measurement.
{"formula": "Sr6S5", "space_group": "C2/m", "property": "orbital make-up of the electronic states", "method": {"name": "r²SCAN+rVV10, with Löwdin's projections of the states", "program": "our DFT code", "known_error": "In our tests on 61 crystals, our DFT code and VASP agreed within 0.05 eV on a centre and 1 point on a share nine times in ten, but another choice of orbitals often changes a share by 10 to 60% of itself, and typically moves a centre by 0.1 eV, or by 0.3 for an early metal's d and 0.7 for a metal's p."}, "notes": ["Our DFT code projects the states on free atoms' orbitals, made orthogonal by Löwdin's method, and our own script averages over energy, so counts and shares are approximate.", "A shell's centre is the mean energy of the middle 80% of its filled states, over all its element's atoms, and its marks are the means around their 10% and 90% points. Its count includes its share of the bonds, so a formally empty shell has one too.", "Energies are from the valence-band top, and states are counted down to −17 eV. A shell may have gaps between its marks, so its centre is a mean and needn't be a level. Weight in a distant band can pull a mark far out, and the centre too.", "The shares of the highest filled and the lowest empty state are means over any states that are degenerate with them. Those within 0.3 eV can differ, since a flatter band nearby can outweigh that state.", "The rest of the states lies in shells that aren't named, such as most elements' outer s, or in no orbital, as between the atoms. Most metals' empty p shells aren't projected on, so their neighbours' counts and shares take in part of that weight.", "The empty d shell of Sr is projected on for the shares, and not for the counts.", "The d shell of Sr is wide enough to take in part of the neighbours' states, so its weight in the filled states can be too high."], "caution": "The crystal's structure or ground state is in some doubt; see the notes after the results.", "values": {"filled_shells": {"S 3p": {"electrons_per_atom": 5.4, "centre_eV": -3.75, "lower_mark_eV": -4.5, "upper_mark_eV": -3.2}}, "shares_within_0.3_eV_of_the_valence_band_top_percent": {"Sr 4d": 54, "S 3p": 7, "the rest": 39}, "shares_within_0.3_eV_of_the_conduction_band_bottom_percent": {"Sr 4d": 95, "S 3p": 1, "the rest": 4}, "shares_of_the_highest_filled_state_percent": {"Sr 4d": 54, "S 3p": 7, "the rest": 39}, "shares_of_the_lowest_empty_state_percent": {"Sr 4d": 97, "the rest": 3}}, "structure": {"cell": {"a": 7.37, "b": 12.763, "c": 7.371, "beta": 109.49}, "sites": [["Sr", "4i", 0.25, 0, 0.7506], ["Sr", "8j", 0.2502, 0.1667, 0.2505], ["S", "2a", 0, 0, 0], ["S", "4g", 0, 0.3325, 0], ["S", "4h", 0, 0.1665, 0.5]], "relaxed_in": "r²SCAN+rVV10", "starting_structure": "a calculated one from the Alexandria database"}, "ground_state": {"method": "r²SCAN+rVV10", "program": "our DFT code", "energy_above_hull_meV_per_atom": 41, "magnetic_order": "none"}, "notes_on_the_results": {"notes": ["The remaining notes are on the crystal's structure and ground state.", "In r²SCAN+rVV10, a gap as narrow as this crystal's is often half the real one, or less."]}, "run_times": {"this_property": ["Our DFT code, r²SCAN+rVV10 single point with density of states, 2 runs (11 atoms, 5×5×5 k-mesh, 648-point k-mesh for the density of states): 19 to 30 s each on 16 vCPUs (AMD EPYC).", "Of these, the runs added for the analysis of the shells used 5.1 vCPU-minutes.", "Of these, the runs added for the analysis of the band edges used 8.0 vCPU-minutes."]}}